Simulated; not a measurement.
{"formula": "Ba2CaCuGa2F14", "space_group": "C2/c", "property": "electronic permittivity and Born charges", "method": {"name": "HSE06 perturbation theory, with the ions held, on the structure from r²SCAN, in its magnetic order", "program": "dft", "known_error": "In our tests of HSE06 on 15 magnetic insulators, beside four in which it gave no value or didn't finish, the electronic permittivity was typically 6% from the measured one, and no crystal's mean error was much over 10%, except in two compounds of Eu, whose values were 20 and 51% too high."}, "notes": ["The indices and the reflectance, at normal incidence, hold well below the gap and above the vibrations, and the polarisability is by Clausius and Mossotti's relation. A single permittivity is a mean over directions, and the single index and the reflectance follow from the mean electronic permittivity. The principal indices are listed lowest first, and the birefringence is their spread.", "Tensors have x along a and y in the plane of a and b, and a Born tensor is that of the atom at its site's listed position, with a row for each direction of the field. An element's sites are numbered in the structure's order.", "The structure's stability wasn't tested in HSE06.", "The remaining notes are on the crystal's structure and ground state.", "r²SCAN can choose the wrong magnetic order, or give one to a crystal that really has none."], "caution": "The crystal's structure or ground state is in some doubt; see the notes after the results.", "structure": {"cell": {"a": 13.759, "b": 5.327, "c": 14.685, "beta": 91.78}, "sites": [["Ba", "8f", 0.1908, 0.4356, 0.1206], ["Ca", "4e", 0, 0.9189, 0.25], ["Cu", "4a", 0, 0, 0], ["Ga", "8f", 0.1203, 0.4767, 0.3758], ["F", "8f", 0.0073, 0.4335, 0.6548], ["F", "8f", 0.0552, 0.059, 0.1158], ["F", "8f", 0.0846, 0.2933, 0.481], ["F", "8f", 0.1221, 0.2043, 0.2945], ["F", "8f", 0.1336, 0.2338, 0.9529], ["F", "8f", 0.1583, 0.3042, 0.7778], ["F", "8f", 0.2492, 0.0822, 0.5933]], "relaxed_in": "r²SCAN", "starting_structure": "a calculated one from the Materials Project"}, "values": {"electronic_permittivity": 2.27, "refractive_index": 1.51, "principal_refractive_indices": [1.502, 1.505, 1.511], "birefringence": 0.009, "reflectance_below_the_gap": 0.041, "electronic_polarisability_Å3_per_formula_unit": 19.1, "electronic_permittivity_tensor": [[2.26, 0, 0.01], [0, 2.27, 0], [0.01, 0, 2.28]], "born_charges_e": [{"site": "Ba", "mean": 2.66, "tensor": [[2.76, -0.02, -0.01], [-0.05, 2.65, 0.02], [0.02, 0.1, 2.57]]}, {"site": "Ca", "mean": 2.43, "tensor": [[2.21, 0, 0.04], [0, 2.49, 0], [0, 0, 2.59]]}, {"site": "Cu", "mean": 2.13, "tensor": [[2.07, -0.17, 0.11], [-0.1, 2.16, 0.18], [0.04, 0.26, 2.16]]}, {"site": "Ga", "mean": 3.0, "tensor": [[2.96, 0.04, -0.01], [0, 2.99, -0.04], [0, 0.02, 3.06]]}, {"site": "F1", "mean": -1.12, "tensor": [[-1.49, 0.04, -0.07], [0.03, -0.97, 0.16], [-0.06, 0.17, -0.9]]}, {"site": "F2", "mean": -1.12, "tensor": [[-0.97, -0.21, -0.09], [-0.22, -0.95, 0], [-0.08, 0, -1.45]]}, {"site": "F3", "mean": -1.1, "tensor": [[-0.96, -0.39, 0.14], [-0.39, -1.23, 0.24], [0.12, 0.21, -1.12]]}, {"site": "F4", "mean": -1.12, "tensor": [[-0.96, -0.1, -0.05], [-0.11, -1.25, -0.24], [-0.04, -0.23, -1.15]]}, {"site": "F5", "mean": -1.18, "tensor": [[-1.13, -0.02, 0.06], [-0.07, -1.22, 0.19], [0.06, 0.16, -1.2]]}, {"site": "F6", "mean": -1.17, "tensor": [[-1.08, 0.08, 0.03], [0.06, -1.09, -0.05], [0.03, -0.05, -1.35]]}, {"site": "F7", "mean": -1.12, "tensor": [[-1.26, 0.15, -0.07], [0.12, -1.27, -0.03], [-0.08, -0.03, -0.84]]}]}, "ground_state": {"method": "r²SCAN", "program": "dft", "energy_above_hull_meV_per_atom": 0, "magnetic_order": "ferromagnetic", "kind_of_order_is_decided_in_this_method": false}, "notes_on_the_results": {"notes": ["The remaining notes are on the crystal's structure and ground state.", "The magnetic order is undecided, since the lowest states are too close to rank with confidence.", "Without a U, the gap in r²SCAN of a compound with moments on an open d shell can be several times too narrow."]}, "run_times": {"this_property": ["HSE06 single point (40 atoms, 12 k-points, spin-polarised): 52 s on 16 vCPUs (AMD EPYC).", "HSE06 DFPT permittivity and Born charges with their ground state (40 atoms, 12 k-points, further k-points of its own for the field's response, spin-polarised): 18 min on 32 vCPUs (Intel Xeon).", "Together these used 9.7 vCPU-hours."]}}